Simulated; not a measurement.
{"title": "The resistivity that dilute O adds to CoSi2", "method": "Plane-wave PAW DFT in our DFT code, at 570 eV with a Fermi–Dirac smearing of 0.1 eV. In a small cell of 81 sites, r²SCAN relaxed each defect from one or more shaken starts with no symmetry, and the lowest end was searched for lower electronic and magnetic states in each functional but LAK, which is run without spin, and only where r²SCAN finds no moment. A moment that gains under 0.01 eV is dropped. That form, and up to two within 0.2 eV of it, were then relaxed with their symmetry held in a large cell of 192 sites at the crystal's own lattice, which chose between them. The resistivity is that of a lone defect in the infinite metal, to all orders in the large cell's self-consistent potential (on 3×3×3 k-points), and is averaged over its equivalent sites and orientations. One at.% is one defect for each 100 of the crystal's atoms. Between the sites, a separate search in that small cell began from the host's own relaxed interstitials, with the guest in the place of a neighbouring host atom. Up to five of its lowest new ends were further starts, and were ranked in the large cell too. One is taken if it's lower by about 0.02 eV or more. Here the two lowest forms tied in that ranking, so both were solved, and the final runs' energies chose. PBEsol, RPBE and LAK take the same structure, scaled to their own volume of the crystal. It's the cold, dilute limit, with no phonons, clusters or Kondo effect, and with no spin–orbit coupling unless that is named.", "our tests": "In our r²SCAN tests on about ten symmetric defects in six good metals, a denser mesh or a smearing of 0.04 eV changed the resistivity by at most 2%, and a cell of half the size by at most 4% (or 5% for one very weak scatterer). On 28 impurities' places, about twice as many fresh starts of the same kinds found nothing lower by more than about 0.01 eV, but other kinds of start often did. The functionals' spread is no bound on the error. Every guest between the sites also had a separate search, which began with it in a host atom's place. That found a lower form for about one in twelve, all in compounds, and their records give that form or tell of it. About half of all the guests between the sites also had a wider search in VASP, which led to a form lower than ours for about 4% of them, so some of the rest probably have one too. Where H, B, C, N, O, F, P, S, Cl or Ar stands for a host atom, it was also searched from farther off that site. That found a lower form or pair at about one site in five, as their records say. Other guests had that search only in a few roomy hosts. About 600 of the searched sites also had a wider search in VASP, which led to a still lower form or pair at about 4% of them, so some of the rest probably have one too.", "lab check": "This method passed its lab check on elemental metals. The main method differed from the measured residual resistivities of 67 solutes and vacancies, in 12 elemental metals, by 30% on average, where our limit for passing is 35%. The 6 vacancies were off by a factor of 1.6 on average (5 too high), and the 12 solutes in cobalt by a factor of 1.6 on average (11 too low). The worst was a magnetic solute, too low by a factor of 4.9 in r²SCAN, but within a quarter in three other functionals. The main method differed from 6 less certain values, among them Ru's only two, by a factor of 2.3 on average. We found no measurement for Rh, Ir or a compound.", "host": {"formula": "CoSi2", "structure": "fluorite", "space group": "Fm-3m (225)", "a, b and c in r²SCAN, Å": [5.316, 5.316, 5.316]}, "defects": [{"defect": "O as an extra atom that has pushed Co off its site", "the added resistivity in the dilute limit, in µΩ·cm per at.%, as a mean over directions": {"r²SCAN": 26.0, "PBEsol": 25.9, "RPBE": 26.1, "LAK": 26.1}, "the methods' range, as % of their mean": 1, "that resistivity from the small cell, in r²SCAN": {"relaxed": 26.8}, "the relaxed defect, in r²SCAN": {"nearest atoms' distances from it, Å (and those of their sites in the perfect crystal)": ["2 Si at 1.73 (1.62)"], "largest move of a host atom, Å": 2.48, "its distance from the nearest site, which is Co's, Å": 0.97, "host atoms that moved over 1 Å": ["Co by 2.48 Å, to 2.20 Å from the nearest site, which is Si's"], "swelling of the crystal at a fixed number of sites, Å³, from the stress": 9.2, "Bader charge, e": -1.68, "host atoms' median Bader charges, e": {"Co": -1.17, "Si": 0.58}}, "search": {"starts": 6, "of which ended in this form": 1, "next lowest ends, in r²SCAN": [{"eV higher, in the large cell": -0.02, "nearest atoms": {"Si": 2, "Co": 2}, "shortest distance, Å": 1.65}, {"eV higher, in the large cell": 0.1, "nearest atoms": {"Si": 2}, "shortest distance, Å": 1.69}]}, "doubts": ["Some of these results are doubtful; see the notes after them."], "notes_on_the_results": {"doubts": ["A host atom has moved 2.48 Å from its site, so the method is less reliable for it.", "Another form lies within 0.04 eV, and may be the real one."]}}, {"defect": "O bound to a vacancy on the Co site", "the added resistivity in the dilute limit, in µΩ·cm per at.%, as a mean over directions": {"r²SCAN": 22.3, "PBEsol": 21.9, "RPBE": 22.3, "LAK": 23.0}, "the methods' range, as % of their mean": 5, "that resistivity from the small cell, in r²SCAN": {"relaxed": 22.4, "with the host's atoms left on their sites": 21.0}, "the relaxed defect, in r²SCAN": {"nearest atoms' distances from it, Å (and those of their sites in the perfect crystal)": ["2 Si at 1.72 (1.60)"], "largest move of a host atom, Å": 0.19, "distance from the site's middle, Å": 1.0, "swelling of the crystal at a fixed number of sites, Å³, from the stress": 5.2, "Bader charge, e": -1.68, "host atoms' median Bader charges, e": {"Co": -1.16, "Si": 0.58}}, "search": {"starts": 6, "of which ended in this form": 5, "next lowest ends, in r²SCAN": [{"eV higher, in the large cell": 0.08, "nearest atoms": {"Si": 2}, "shortest distance, Å": 1.65}]}}, {"defect": "O bound to a vacancy on the Si site", "the added resistivity in the dilute limit, in µΩ·cm per at.%, as a mean over directions": {"r²SCAN": 18.5, "PBEsol": 18.6, "RPBE": 18.7, "LAK": 18.4}, "the methods' range, as % of their mean": 2, "that resistivity from the small cell, in r²SCAN": {"relaxed": 18.3, "with the host's atoms left on their sites": 16.5}, "the relaxed defect, in r²SCAN": {"nearest atoms' distances from it, Å (and those of their sites in the perfect crystal)": ["1 Si at 1.65 (1.53)", "2 Co at 1.93 (1.89)"], "largest move of a host atom, Å": 0.12, "distance from the site's middle, Å": 1.12, "swelling of the crystal at a fixed number of sites, Å³, from the stress": 3.2, "Bader charge, e": -1.43, "host atoms' median Bader charges, e": {"Co": -1.16, "Si": 0.58}}, "search": {"starts": 6, "of which ended in this form": 5, "next lowest ends, in r²SCAN": [{"eV higher, in the small cell": 0.77, "nearest atoms": {"Co": 4}, "shortest distance, Å": 2.09}]}}], "where it sits": {"about": "Each place's energy over the lowest one's, in eV, with any host atom that it replaces returned to the crystal. Vibrations are left out, and this doesn't say how much dissolves. The energies depend on the host's chemical potentials, and are given at the two outer bounds, where one of its own point defects costs nothing. A compound that forms a second phase first can stop an eV or more short of either. A functional is left out if those defects lack it, or if in it they would form by themselves. A place that is lowest at both bounds is lowest at any composition, and otherwise these don't settle it.", "at the bound that is rich in Co": {"as an extra atom that has pushed Co off its site": {"r²SCAN": 0.0, "PBEsol": 0.0, "RPBE": 0.0}, "bound to a vacancy on the Co site": {"r²SCAN": 0.24, "PBEsol": 0.2, "RPBE": 0.24}, "bound to a vacancy on the Si site": {"r²SCAN": 1.68, "PBEsol": 1.75, "RPBE": 1.29}}, "at the bound that is rich in Si": {"as an extra atom that has pushed Co off its site": {"r²SCAN": 0.7, "PBEsol": 0.66, "RPBE": 0.66}, "bound to a vacancy on the Co site": {"r²SCAN": 0.0, "PBEsol": 0.0, "RPBE": 0.0}, "bound to a vacancy on the Si site": {"r²SCAN": 2.84, "PBEsol": 2.83, "RPBE": 2.41}}, "halfway between those": {"as an extra atom that has pushed Co off its site": {"r²SCAN": 0.23, "PBEsol": 0.23, "RPBE": 0.21}, "bound to a vacancy on the Co site": {"r²SCAN": 0.0, "PBEsol": 0.0, "RPBE": 0.0}, "bound to a vacancy on the Si site": {"r²SCAN": 2.14, "PBEsol": 2.19, "RPBE": 1.73}}}, "series": ["The resistivity of O between the sites in conductors for wiring", "The resistivity of foreign atoms between the sites of CoSi2", "The resistivity of O in place of an atom in conductors for wiring", "The resistivity of foreign atoms on the Co site of CoSi2", "The resistivity of foreign atoms on the Si site of CoSi2"], "structures, in r²SCAN": {"crystal": {"primitive vectors, Å": [[0.0, 2.658, 2.658], [2.658, 0.0, 2.658], [2.658, 2.658, 0.0]], "atoms, Å": ["Co 0 0 0", "Si 1.329 1.329 1.329", "Si 3.987 3.987 3.987"], "supercell, in primitive vectors": [[4, 0, 0], [0, 4, 0], [0, 0, 4]]}, "O as an extra atom that has pushed Co off its site": {"place in the crystal, Å": [2.658, 3.266, -0.752], "nearest atoms, from there": ["O 0 0 0", "Si -1.36 0.802 -0.696", "Si 1.36 0.802 -0.696", "Si 1.446 -2.067 -0.724", "Si -1.446 -2.067 -0.724", "Si 1.474 0.863 2.189", "Si -1.474 0.863 2.189", "Co 0 2.131 -1.993", "Si -1.428 -2.041 2.131", "Si 1.428 -2.041 2.131", "Co 0 -0.604 3.23", "Co -2.638 -0.613 -1.895", "Co 2.638 -0.613 -1.895", "Co 2.618 2.008 0.737", "Co -2.618 2.008 0.737", "Si -1.323 0.733 -3.26", "Si 1.323 0.733 -3.26", "Si -1.316 3.392 -0.593", "Si 1.316 3.392 -0.593", "Co 0 -3.243 -1.897", "Co 0 1.985 3.434", "Si 1.332 -1.935 -3.284", "Si -1.332 -1.935 -3.284", "Si -4.004 0.712 -0.58", "Si 4.004 0.712 -0.58", "Si 1.321 3.401 2.088", "Si -1.321 3.401 2.088"]}, "O bound to a vacancy on the Co site": {"place in the crystal, Å": [0.0, 0.0, 0.0], "nearest atoms, from there": ["O 0.705 0.705 0", "Si -1.355 -1.355 1.304", "Si -1.355 -1.355 -1.304", "Si 1.437 1.437 1.373", "Si 1.437 1.437 -1.373", "Si -1.45 1.425 -1.433", "Si -1.45 1.425 1.433", "Si 1.425 -1.45 -1.433", "Si 1.425 -1.45 1.433", "Co 2.627 -0.003 2.628", "Co -0.003 2.627 -2.628", "Co -0.003 2.627 2.628", "Co 2.627 -0.003 -2.628", "Co -0.009 -2.628 2.629", "Co -2.628 -0.009 -2.629", "Co -2.628 -0.009 2.629", "Co -0.009 -2.628 -2.629", "Co -2.627 2.632 0", "Co 2.632 -2.627 0", "Co -2.665 -2.665 0", "Co 2.751 2.751 0"]}, "O bound to a vacancy on the Si site": {"place in the crystal, Å": [1.329, 1.329, 1.329], "nearest atoms, from there": ["O 0 1.125 0", "Co -1.313 -1.345 -1.313", "Co 1.313 -1.345 1.313", "Co 1.363 1.253 -1.363", "Co -1.363 1.253 1.363", "Si 0 -2.688 0", "Si 0.005 -0.04 2.711", "Si -2.711 -0.04 -0.005", "Si 2.711 -0.04 0.005", "Si -0.005 -0.04 -2.711", "Si 0 2.779 0", "Si 2.636 0.006 2.636", "Si -2.636 0.006 -2.636", "Si -2.655 -2.661 0.019", "Si -0.019 -2.661 2.655", "Si 0.019 -2.661 -2.655", "Si 2.655 -2.661 -0.019", "Si 2.686 2.672 -0.016", "Si 0.016 2.672 -2.686", "Si -0.016 2.672 2.686", "Si -2.679 -0.001 2.679", "Si -2.686 2.672 0.016", "Si 2.679 -0.001 -2.679", "Co 1.32 3.968 1.32", "Co -1.32 3.968 -1.32"]}}, "run_times": ["r²SCAN relaxation of the perfect crystal in our DFT code (3 atoms): 4 s on 8 vCPUs (AMD EPYC).", "r²SCAN relaxations from several starts, without symmetry, in our DFT code, 5 runs (81 to 82 atoms): 554 to 994 s each on 16 vCPUs (AMD EPYC, Intel Xeon).", "r²SCAN relaxation in our DFT code, 6 runs (192 to 193 atoms): 80 to 1,051 s each on 16 vCPUs (AMD EPYC, Intel Xeon).", "r²SCAN search for lower electronic states in our DFT code, 3 runs (81 to 82 atoms): 240 to 633 s each on 16 vCPUs (AMD EPYC).", "PBEsol stresses of the perfect crystal, for its volume, in our DFT code (3 atoms): 7 s on 8 vCPUs (AMD EPYC).", "PBEsol search for lower electronic states in our DFT code, 3 runs (81 to 82 atoms): 125 to 305 s each on 16 vCPUs (AMD EPYC).", "RPBE stresses of the perfect crystal, for its volume, in our DFT code (3 atoms): 8 s on 8 vCPUs (AMD EPYC).", "RPBE search for lower electronic states in our DFT code, 3 runs (81 to 82 atoms): 136 to 366 s each on 16 vCPUs (AMD EPYC).", "r²SCAN residual resistivity in our DFT code, 8 runs (81 to 193 atoms): 58 to 434 s each on 16 vCPUs (AMD EPYC).", "PBEsol residual resistivity in our DFT code, 3 runs (192 to 193 atoms): 165 to 222 s each on 16 vCPUs (AMD EPYC).", "RPBE residual resistivity in our DFT code, 3 runs (192 to 193 atoms): 159 to 230 s each on 16 vCPUs (AMD EPYC).", "LAK stresses of the perfect crystal, for its volume, in our DFT code (3 atoms): 12 s on 8 vCPUs (AMD EPYC).", "LAK residual resistivity in our DFT code, 3 runs (192 to 193 atoms): 198 to 314 s each on 16 vCPUs (AMD EPYC).", "r²SCAN single point on the perfect supercell in our DFT code, 2 runs (81 to 192 atoms): 10 to 12 s each on 16 vCPUs (AMD EPYC).", "PBEsol single point on the perfect supercell in our DFT code (192 atoms): 10 s on 16 vCPUs (AMD EPYC).", "RPBE single point on the perfect supercell in our DFT code (192 atoms): 10 s on 16 vCPUs (AMD EPYC).", "r²SCAN stresses of the perfect crystal, for its volume, in our DFT code (3 atoms): 13 s on 8 vCPUs (AMD EPYC)."]}